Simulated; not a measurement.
{"formula": "GdHBrF", "space_group": "R-3m", "property": "Bader charges", "method": {"name": "r²SCAN+rVV10, with Bader's analysis of the density", "program": "our DFT code", "known_error": "In our tests on over 100 crystals, our DFT code's and VASP's mean charges of an element differed by 0.01 e in the median, and by about 0.3 e at most, in perchlorates, where our DFT code's match a calculation with all the electrons."}, "notes": ["A Bader charge is not an oxidation state: in a salt it's usually smaller, and in an alloy it also counts how the atoms share the space.", "Our own script averages the atoms' charges, and gives any maximum of the density on a bond between two like atoms of a non-metal or metalloid to those atoms.", "The remaining notes are on the crystal's structure and ground state.", "The gap of a halide in r²SCAN+rVV10 is typically 25 to 35% too narrow, by our tests.", "r²SCAN+rVV10 can choose the wrong magnetic order, or give one to a crystal that really has none."], "values": {"mean_charges_e": {"Gd": 2.08, "H": -0.62, "Br": -0.65, "F": -0.82}, "mean_basin_volumes_Å3": {"Gd": 14.8, "H": 7.9, "Br": 33.5, "F": 11.3}}, "structure": {"cell": {"a": 3.838, "c": 31.765}, "sites": [["Gd", "6c", 0, 0, 0.1119], ["H", "6c", 0, 0, 0.4469], ["Br", "6c", 0, 0, 0.2834], ["F", "6c", 0, 0, 0.1865]], "relaxed_in": "r²SCAN+rVV10", "starting_structure": "a calculated one, made by putting other elements into a structure from the Materials Project or the Crystallography Open Database and relaxing it with the learned potential PET-OMat"}, "ground_state": {"method": "r²SCAN+rVV10", "program": "our DFT code", "energy_above_hull_meV_per_atom": 38, "magnetic_order": "antiferromagnetic"}, "run_times": {"this_property": ["Our DFT code, r²SCAN+rVV10 single point with Bader charges (32 atoms, 128 k-points, spin-polarised): 1.8 min on 16 vCPUs (Intel Xeon)."]}}